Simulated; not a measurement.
{"series": "Responses to fields and strains: ZrO2 with n Al on cation sites and n V on cation sites, in a cell of 32 formula units, stress-free", "what_changes": "the number n", "about": "These values are gathered from the members' own records, and the series may have further members that aren't given here. A pair of members is compared in the methods that have both. The methods disagree on it if two put it in opposite orders, each by more than any stated margin, and it's otherwise too close to tell if one is within that margin. Signs are counted likewise. A percentage is null where the mean size is within the margin. Agreement between methods doesn't show that they're right.", "quantities": [{"quantity": "the polar phase's mean static permittivity", "methods_and_checks": ["DFT, for one domain at 0 K, from structures that the learned potential PET-MAD proposed. Each functional has its own relaxations. Against measurements, the static permittivity of stress-free cells in r²SCAN+rVV10 had errors of −31 to +145% (8 values) in HfO2 and its alloys and −11 to +27% (6 values) in ZrO2 and its alloys."], "members": [{"member": "n = 0 (Zr32O64)", "r²SCAN+rVV10": 25.0, "r²SCAN": 25.8, "PBEsol": 26.4, "LDA": 24.5, "HSE06": 24.8}, {"member": "n = 1 (Zr30AlVO64)", "r²SCAN+rVV10": 28.7, "r²SCAN": 29.5, "PBEsol": 30.5, "LDA": 28.3, "HSE06": 28.3}, {"member": "n = 2 (Zr28Al2V2O64)", "note": "No value in r²SCAN+rVV10. It relaxed to a structure nearer to the tetragonal phase."}, {"member": "n = 3 (Zr26Al3V3O64)", "note": "In r²SCAN+rVV10 and r²SCAN the polar cell lies 27 to 35% of the way from the pure phase to the tetragonal phase, so its piezoelectric constants can be far from an undistorted one's. The polar phase's ions don't respond linearly to fields of ±1 MV/cm in r²SCAN+rVV10, so its linear values may hold only for much smaller ones.", "r²SCAN+rVV10": 39.6, "r²SCAN": 36.3, "PBEsol": 34.2}], "agreement": {"margin": 0.3, "all methods": {"on_each_member's_sign": {"agree": 3, "disagree": 0}, "on_each_pair's_order": {"agree": 3, "disagree": 0}}, "r²SCAN against r²SCAN+rVV10": {"on_each_member's_sign": {"agree": 3, "disagree": 0}, "on_each_pair's_order": {"agree": 3, "disagree": 0}, "mean_difference": -0.567, "mean_absolute_difference_as_percent_of_the_mean_size": 5.3, "mean_absolute_difference_in_changes_between_members_as_percent_of_their_mean_size": 28.1}, "PBEsol against r²SCAN+rVV10": {"on_each_member's_sign": {"agree": 3, "disagree": 0}, "on_each_pair's_order": {"agree": 3, "disagree": 0}, "mean_difference": -0.733, "mean_absolute_difference_as_percent_of_the_mean_size": 9.2, "mean_absolute_difference_in_changes_between_members_as_percent_of_their_mean_size": 49.3}, "LDA against r²SCAN+rVV10": {"on_each_member's_sign": {"agree": 2, "disagree": 0}, "on_each_pair's_order": {"agree": 1, "disagree": 0}, "mean_difference": -0.45, "mean_absolute_difference_as_percent_of_the_mean_size": 1.7, "mean_absolute_difference_in_changes_between_members_as_percent_of_their_mean_size": 2.7}, "HSE06 against r²SCAN+rVV10": {"on_each_member's_sign": {"agree": 2, "disagree": 0}, "on_each_pair's_order": {"agree": 1, "disagree": 0}, "mean_difference": -0.3, "mean_absolute_difference_as_percent_of_the_mean_size": 1.1, "mean_absolute_difference_in_changes_between_members_as_percent_of_their_mean_size": 5.4}}}, {"quantity": "the polar phase's e33, in C/m²", "methods_and_checks": ["DFT, for one domain at 0 K, from structures that the learned potential PET-MAD proposed. Each functional has its own relaxations. Signs are for an axis along the polarisation, as counted from the fluorite structure. This quantity wasn't checked against measurements in HfO2 or ZrO2."], "members": [{"member": "n = 0 (Zr32O64)", "r²SCAN+rVV10": -1.66, "r²SCAN": -1.48, "PBEsol": -1.56, "LDA": -1.78, "HSE06": -1.41}, {"member": "n = 1 (Zr30AlVO64)", "r²SCAN+rVV10": -1.85, "r²SCAN": -1.74, "PBEsol": -1.72, "LDA": -1.88, "HSE06": -1.66}, {"member": "n = 2 (Zr28Al2V2O64)", "note": "No value in r²SCAN+rVV10. It relaxed to a structure nearer to the tetragonal phase."}, {"member": "n = 3 (Zr26Al3V3O64)", "note": "In r²SCAN+rVV10 and r²SCAN the polar cell lies 27 to 35% of the way from the pure phase to the tetragonal phase, so its piezoelectric constants can be far from an undistorted one's. The polar phase's ions don't respond linearly to fields of ±1 MV/cm in r²SCAN+rVV10, so its linear values may hold only for much smaller ones.", "r²SCAN+rVV10": -1.01, "r²SCAN": -2.49, "PBEsol": -0.21}], "agreement": {"margin": 0.015, "all methods": {"on_each_member's_sign": {"agree": 3, "disagree": 0}, "on_each_pair's_order": {"agree": 1, "disagree": 2}}, "r²SCAN against r²SCAN+rVV10": {"on_each_member's_sign": {"agree": 3, "disagree": 0}, "on_each_pair's_order": {"agree": 1, "disagree": 2}, "mean_difference": -0.397, "mean_absolute_difference_as_percent_of_the_mean_size": 39.2, "mean_absolute_difference_in_changes_between_members_as_percent_of_their_mean_size": 197.6}, "PBEsol against r²SCAN+rVV10": {"on_each_member's_sign": {"agree": 3, "disagree": 0}, "on_each_pair's_order": {"agree": 3, "disagree": 0}, "mean_difference": 0.343, "mean_absolute_difference_as_percent_of_the_mean_size": 22.8, "mean_absolute_difference_in_changes_between_members_as_percent_of_their_mean_size": 83.3}, "LDA against r²SCAN+rVV10": {"on_each_member's_sign": {"agree": 2, "disagree": 0}, "on_each_pair's_order": {"agree": 1, "disagree": 0}, "mean_difference": -0.075, "mean_absolute_difference_as_percent_of_the_mean_size": 4.3, "mean_absolute_difference_in_changes_between_members_as_percent_of_their_mean_size": 47.4}, "HSE06 against r²SCAN+rVV10": {"on_each_member's_sign": {"agree": 2, "disagree": 0}, "on_each_pair's_order": {"agree": 1, "disagree": 0}, "mean_difference": 0.22, "mean_absolute_difference_as_percent_of_the_mean_size": 12.5, "mean_absolute_difference_in_changes_between_members_as_percent_of_their_mean_size": 31.6}}}, {"quantity": "the polar phase's d33 with its plane clamped, in pm/V", "methods_and_checks": ["DFT, for one domain at 0 K, from structures that the learned potential PET-MAD proposed. Each functional has its own relaxations. Signs are for an axis along the polarisation, as counted from the fluorite structure. This quantity wasn't checked against measurements in HfO2 or ZrO2."], "members": [{"member": "n = 0 (Zr32O64)", "r²SCAN+rVV10": -4.43, "r²SCAN": -3.9, "PBEsol": -4.29, "LDA": -4.76, "HSE06": -3.56}, {"member": "n = 1 (Zr30AlVO64)", "r²SCAN+rVV10": -4.93, "r²SCAN": -4.61, "PBEsol": -4.74, "LDA": -5.04, "HSE06": -4.29}, {"member": "n = 2 (Zr28Al2V2O64)", "note": "No value in r²SCAN+rVV10. It relaxed to a structure nearer to the tetragonal phase."}, {"member": "n = 3 (Zr26Al3V3O64)", "note": "In r²SCAN+rVV10 and r²SCAN the polar cell lies 27 to 35% of the way from the pure phase to the tetragonal phase, so its piezoelectric constants can be far from an undistorted one's. The polar phase's softest strain has a modulus of 33 GPa in r²SCAN+rVV10, 8 GPa in r²SCAN and 42 GPa in PBEsol, so the constants d that involve it are uncertain. The polar phase's ions don't respond linearly to fields of ±1 MV/cm in r²SCAN+rVV10, so its linear values may hold only for much smaller ones.", "r²SCAN+rVV10": -2.38, "r²SCAN": -11.95, "PBEsol": -0.43}], "agreement": {"margin": 0.05, "all methods": {"on_each_member's_sign": {"agree": 3, "disagree": 0}, "on_each_pair's_order": {"agree": 1, "disagree": 2}}, "r²SCAN against r²SCAN+rVV10": {"on_each_member's_sign": {"agree": 3, "disagree": 0}, "on_each_pair's_order": {"agree": 1, "disagree": 2}, "mean_difference": -2.91, "mean_absolute_difference_as_percent_of_the_mean_size": 88.8, "mean_absolute_difference_in_changes_between_members_as_percent_of_their_mean_size": 396.1}, "PBEsol against r²SCAN+rVV10": {"on_each_member's_sign": {"agree": 3, "disagree": 0}, "on_each_pair's_order": {"agree": 3, "disagree": 0}, "mean_difference": 0.76, "mean_absolute_difference_as_percent_of_the_mean_size": 19.4, "mean_absolute_difference_in_changes_between_members_as_percent_of_their_mean_size": 71.0}, "LDA against r²SCAN+rVV10": {"on_each_member's_sign": {"agree": 2, "disagree": 0}, "on_each_pair's_order": {"agree": 1, "disagree": 0}, "mean_difference": -0.22, "mean_absolute_difference_as_percent_of_the_mean_size": 4.7, "mean_absolute_difference_in_changes_between_members_as_percent_of_their_mean_size": 44.0}, "HSE06 against r²SCAN+rVV10": {"on_each_member's_sign": {"agree": 2, "disagree": 0}, "on_each_pair's_order": {"agree": 1, "disagree": 0}, "mean_difference": 0.755, "mean_absolute_difference_as_percent_of_the_mean_size": 16.1, "mean_absolute_difference_in_changes_between_members_as_percent_of_their_mean_size": 46.0}}}, {"quantity": "the tetragonal phase's mean static permittivity", "methods_and_checks": ["DFT, for one domain at 0 K, from structures that the learned potential PET-MAD proposed. Each functional has its own relaxations. Against measurements, the static permittivity of stress-free cells in r²SCAN+rVV10 had errors of −31 to +145% (8 values) in HfO2 and its alloys and −11 to +27% (6 values) in ZrO2 and its alloys."], "members": [{"member": "n = 0 (Zr32O64)", "r²SCAN+rVV10": 48.7, "r²SCAN": 56.8, "PBEsol": 51.5, "LDA": 40.2, "HSE06": 52.3}, {"member": "n = 1 (Zr30AlVO64)", "r²SCAN+rVV10": 44.2, "r²SCAN": 52.1, "PBEsol": 47.7, "LDA": 37.4, "HSE06": 47.8}, {"member": "n = 2 (Zr28Al2V2O64)", "note": "In every method the tetragonal cell has distorted with the cell's own period, and only 57 to 61% of the Hf and Zr that could have eight bonds keep them. That can halve its permittivity.", "r²SCAN+rVV10": 30.7, "r²SCAN": 32.0, "PBEsol": 33.4, "LDA": 30.5, "HSE06": 31.2}, {"member": "n = 3 (Zr26Al3V3O64)", "note": "In every method the tetragonal cell has distorted with the cell's own period, and only 31 to 58% of the Hf and Zr that could have eight bonds keep them. That can halve its permittivity. In r²SCAN+rVV10 the tetragonal cell would deform if it were wholly free, so its permittivity is only that of a held cell. The other methods weren't tested for that. The tetragonal phase's ions don't respond linearly to fields of ±1 MV/cm in r²SCAN+rVV10, so its linear values may hold only for much smaller ones.", "PBEsol": 39.1, "HSE06": 32.2}]}, {"quantity": "the monoclinic phase's mean static permittivity", "methods_and_checks": ["DFT, for one domain at 0 K, from structures that the learned potential PET-MAD proposed. Each functional has its own relaxations. Against measurements, the static permittivity of stress-free cells in r²SCAN+rVV10 had errors of −31 to +145% (8 values) in HfO2 and its alloys and −11 to +27% (6 values) in ZrO2 and its alloys."], "members": [{"member": "n = 0 (Zr32O64)", "r²SCAN+rVV10": 19.8, "r²SCAN": 20.1, "PBEsol": 20.6, "LDA": 19.5, "HSE06": 19.2}, {"member": "n = 1 (Zr30AlVO64)", "r²SCAN+rVV10": 20.6, "r²SCAN": 20.9, "PBEsol": 21.6, "LDA": 23.1, "HSE06": 20.2}, {"member": "n = 2 (Zr28Al2V2O64)", "r²SCAN+rVV10": 21.6, "r²SCAN": 21.9, "PBEsol": 22.9, "LDA": 22.4, "HSE06": 21.2}, {"member": "n = 3 (Zr26Al3V3O64)", "r²SCAN+rVV10": 21.4, "r²SCAN": 21.6, "PBEsol": 22.2, "LDA": 21.5, "HSE06": 21.0}], "agreement": {"margin": 0.2, "all methods": {"on_each_member's_sign": {"agree": 4, "disagree": 0}, "on_each_pair's_order": {"agree": 3, "disagree": 2, "too_close_to_tell": 1}}, "r²SCAN against r²SCAN+rVV10": {"on_each_member's_sign": {"agree": 4, "disagree": 0}, "on_each_pair's_order": {"agree": 5, "disagree": 0, "too_close_to_tell": 1}, "mean_difference": 0.275, "mean_absolute_difference_as_percent_of_the_mean_size": 1.3, "mean_absolute_difference_in_changes_between_members_as_percent_of_their_mean_size": 4.8}, "PBEsol against r²SCAN+rVV10": {"on_each_member's_sign": {"agree": 4, "disagree": 0}, "on_each_pair's_order": {"agree": 5, "disagree": 0, "too_close_to_tell": 1}, "mean_difference": 0.975, "mean_absolute_difference_as_percent_of_the_mean_size": 4.7, "mean_absolute_difference_in_changes_between_members_as_percent_of_their_mean_size": 27.4}, "LDA against r²SCAN+rVV10": {"on_each_member's_sign": {"agree": 4, "disagree": 0}, "on_each_pair's_order": {"agree": 3, "disagree": 2, "too_close_to_tell": 1}, "mean_difference": 0.775, "mean_absolute_difference_as_percent_of_the_mean_size": 4.4, "mean_absolute_difference_in_changes_between_members_as_percent_of_their_mean_size": 146.8}, "HSE06 against r²SCAN+rVV10": {"on_each_member's_sign": {"agree": 4, "disagree": 0}, "on_each_pair's_order": {"agree": 5, "disagree": 0, "too_close_to_tell": 1}, "mean_difference": -0.45, "mean_absolute_difference_as_percent_of_the_mean_size": 2.2, "mean_absolute_difference_in_changes_between_members_as_percent_of_their_mean_size": 9.7}}}]}